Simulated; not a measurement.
{"material": "amorphous Ta₅₀Nb₃₂W₁₈ oxide", "family": "optical oxide films and glasses", "design": {"base": "Ta", "second": "Nb", "second_percent": 32, "third": "W", "third_percent": 18, "fourth": null, "fourth_percent": 0}, "nominal_atomic_percent": {"Nb": 8.91, "O": 72.14, "Ta": 13.93, "W": 5.01}, "method": "One cell of this glass, which learned potentials quenched from the melt and DFT then relaxed. One cell's values scatter about the glass's. Springs kept the hot anions from pairing. So fast a quench leaves more disorder than a real glass has, and the composition may really crystallise or unmix. VASP then calculated the cells in r²SCAN+rVV10 at one k-point, without spin. A cell counts as relaxed if no force is over 0.15 eV/Å. A learned potential proposes how the ions follow a strain or a field, and directions in which it slides are pinned. That can leave one cell's modulus a fifth too high. The moduli are Voigt's averages, an upper bound. Neighbours are counted within 1.32 times the cation's usual distance to its three nearest anions, and their means are over the cations. The mean bond length averages each kind of bond's median. The formation energy is from the elements' crystals and molecules, whose runs had their own cutoff and k-meshes, with no correction. The electrons' responses are plain r²SCAN's. The spectrum is of independent electrons on a finer mesh, with the empty bands raised by HSE06's shift. Tauc's line is fitted where α is 30,000 to 200,000 per cm, and no gap is given where it ends well below the cells' lowest transitions. The index is at 633 nm, from ε∞ in a finite field, with that spectrum's dispersion.", "check_against_measurements": {"summary": "Against measurements on dense films and bulk glasses of oxides and oxynitrides, this method's mean error, and its root-mean-square error in a change, were: density 1% low and 5% (45 cases); Young's modulus 18% low and 21% (29 cases); index 1% high and 3% (34 cases); dielectric constant κ 3% low and 37% (76 cases); Tauc gap 13% low and 23% (31 cases, and 1 with no value). Over amorphous materials of all sorts, they were 1% high and 2% for 50 bond lengths, and 1% high and 13% for 53 coordination numbers. No formation energy or thermal conductivity was compared.", "properties": {"density": {"bar": "met", "least_change_taken_as_resolved": "12%"}, "Young's modulus": {"bar": "missed, with an error in a change of 21% (23% among films), against a bar of 11% and 64% for predicting no change", "least_change_taken_as_resolved": "26%"}, "refractive index": {"bar": "missed, with an error in a change of 4.1% among films, against a bar of 3.5% and 19% for predicting no change", "least_change_taken_as_resolved": "7%"}, "dielectric constant κ": {"bar": "missed, with an error in a change of 37% (45% among films), against a bar of 15% and 90% for predicting no change", "least_change_taken_as_resolved": "57%"}, "Tauc gap": {"bar": "missed, with an error in a change of 23%, against a bar of 9% and 39% for predicting no change", "least_change_taken_as_resolved": "26%"}, "mean bond length": {"bar": "missed, with an error in a change of 2.7% among films, against a bar of 2% and 22% for predicting no change", "least_change_taken_as_resolved": "4%"}, "mean coordination number": {"bar": "missed, with an error in a change of 13% (15% among films), against a bar of 10% and 69% for predicting no change", "least_change_taken_as_resolved": "17%"}}}, "atoms_in_the_cell": {"Nb": 9, "O": 70, "Ta": 13, "W": 5}, "density_g_per_cm3": 5.761, "youngs_modulus_gpa": 69.74, "mean_coordination": 5.407, "mean_bond_length_angstrom": 1.935, "formation_energy_ev_per_atom": -2.772, "static_dielectric_constant": 15.506, "refractive_index": 2.033, "tauc_gap_ev": 4.278, "bulk_modulus_gpa": 49.02, "shear_modulus_gpa": 27.611, "electronic_dielectric_constant": 3.933, "hse06_gap_between_levels_at_gamma_ev": 4.402, "failures": [], "structure_from_the_learned_potential": {"cubic_cell_side_angstrom": 11.57, "positions_angstrom": {"Nb": [[4.219, 6.2, 0.797], [6.615, 6.42, 9.5], [10.68, 4.164, 6.715], [6.324, 2.947, 2.021], [10.7, 1.056, 7.509], [0.087, 9.886, 3.544], [9.089, 0.906, 2.367], [1.439, 4.517, 1.866], [2.049, 11.336, 6.287]], "O": [[1.997, 5.416, 3.414], [7.874, 10.584, 5.42], [1.519, 10.291, 4.634], [11.154, 7.566, 9.543], [0.277, 11.436, 8.773], [5.294, 5.548, 8.143], [3.276, 2.222, 11.146], [10.055, 6.6, 4.575], [2.473, 2.913, 5.013], [4.8, 6.987, 2.421], [4.8, 8.631, 7.627], [10.697, 11.354, 2.81], [9.67, 0.504, 0.385], [6.31, 8.344, 10.137], [1.781, 7.769, 8.38], [6.568, 1.452, 5.261], [10.623, 9.999, 10.315], [2.362, 0.622, 2.52], [10.028, 1.389, 9.388], [1.254, 9.836, 1.706], [2.557, 5.267, 0.569], [0.026, 4.63, 5.194], [6.832, 8.836, 2.44], [5.339, 2.189, 9.388], [5.26, 8.029, 4.887], [6.978, 3.567, 3.785], [11.506, 5.875, 7.505], [11.36, 5.307, 2.258], [2.04, 10.043, 7.553], [5.503, 10.986, 9.806], [1.748, 9.524, 10.471], [0.384, 0.56, 6.099], [5.659, 10.974, 7.037], [5.455, 4.405, 1.377], [9.569, 11.345, 7.016], [9.607, 2.446, 6.6], [2.204, 4.708, 7.748], [0.685, 2.906, 0.947], [4.352, 3.275, 7.098], [6.965, 4.509, 9.621], [0.18, 8.013, 3.103], [0.772, 0.573, 11.395], [2.544, 1.261, 7.498], [7.121, 3.176, 7.032], [0.382, 2.899, 7.374], [3.527, 0.439, 5.139], [6.617, 5.898, 5.711], [9.301, 7.428, 7.312], [2.746, 3.023, 2.284], [9.643, 4.73, 8.361], [8.098, 2.502, 1.603], [9.115, 1.893, 4.072], [8.097, 8.152, 5.321], [10.902, 9.265, 7.494], [5.222, 6.151, 10.866], [7.708, 6.298, 3.189], [6.818, 7.38, 7.884], [8.887, 4.614, 5.515], [7.875, 9.692, 7.96], [7.74, 11.478, 2.642], [1.152, 7.127, 5.47], [5.372, 10.454, 4.093], [10.364, 9.583, 4.904], [3.386, 11.395, 0.129], [5.83, 1.503, 0.567], [4.073, 9.524, 2.045], [3.582, 6.417, 6.328], [3.301, 7.798, 0.38], [5.042, 1.904, 3.115], [8.549, 6.633, 9.865]], "Ta": [[0.261, 6.316, 3.945], [3.323, 1.715, 3.725], [2.654, 9.631, 0.595], [7.983, 2.885, 5.217], [2.53, 3.04, 6.894], [4.813, 0.958, 10.746], [5.31, 7.047, 6.558], [9.244, 9.389, 6.511], [2.064, 1.618, 0.848], [6.141, 9.49, 8.677], [0.647, 9.357, 8.903], [5.887, 3.655, 8.276], [1.816, 6.479, 7.099]], "W": [[8.215, 6.409, 4.8], [9.956, 6.544, 8.683], [10.764, 0.182, 10.572], [6.274, 11.266, 5.419], [5.293, 8.695, 3.118]]}}, "structure_relaxed_by_dft": {"cubic_cell_side_angstrom": 11.465, "positions_angstrom": {"Nb": [[4.06, 6.009, 0.839], [6.472, 6.436, 9.473], [10.618, 4.165, 6.608], [6.311, 2.94, 2.003], [10.636, 1.059, 7.429], [0.121, 9.826, 3.526], [9.033, 0.937, 2.342], [1.303, 4.389, 1.761], [2.128, 11.213, 6.236]], "O": [[2.023, 5.41, 3.204], [7.684, 10.519, 5.392], [1.596, 10.186, 4.604], [11.084, 7.429, 9.482], [0.264, 11.322, 8.692], [5.222, 5.548, 8.119], [3.203, 2.204, 11.067], [10.021, 6.576, 4.542], [2.44, 2.889, 4.997], [4.798, 6.91, 2.347], [4.652, 8.531, 7.531], [10.657, 11.301, 2.786], [9.514, 0.45, 0.367], [6.14, 8.308, 10.095], [1.808, 7.674, 8.306], [6.491, 1.498, 5.262], [10.488, 9.847, 10.194], [2.407, 0.557, 2.569], [9.883, 1.372, 9.269], [1.255, 9.789, 1.71], [2.405, 5.064, 0.419], [0.135, 4.59, 5.114], [6.9, 8.73, 2.372], [5.289, 2.194, 9.326], [5.255, 7.95, 4.798], [6.954, 3.588, 3.751], [11.376, 5.882, 7.333], [11.175, 5.23, 2.239], [2.044, 9.948, 7.518], [5.397, 10.879, 9.715], [1.752, 9.437, 10.366], [0.478, 0.561, 6.045], [5.511, 10.847, 6.981], [5.335, 4.355, 1.375], [9.519, 11.25, 6.863], [9.542, 2.433, 6.518], [2.175, 4.656, 7.76], [0.566, 2.722, 1.047], [4.353, 3.283, 7.03], [6.875, 4.535, 9.638], [0.185, 7.972, 3.016], [0.735, 0.525, 11.251], [2.584, 1.236, 7.511], [7.129, 3.205, 7.038], [0.392, 2.859, 7.311], [3.665, 0.467, 5.149], [6.626, 5.826, 5.732], [9.169, 7.313, 7.203], [2.685, 2.964, 2.261], [9.618, 4.669, 8.353], [8.093, 2.556, 1.569], [9.066, 1.915, 4.038], [7.997, 8.138, 5.236], [10.776, 9.143, 7.444], [5.026, 6.115, 10.795], [7.667, 6.218, 3.172], [6.726, 7.397, 7.836], [8.881, 4.59, 5.491], [7.786, 9.669, 7.903], [7.644, 11.458, 2.655], [1.228, 7.102, 5.359], [5.302, 10.35, 3.961], [10.28, 9.51, 4.86], [3.327, 11.301, 0.158], [5.808, 1.495, 0.576], [4.185, 9.43, 1.856], [3.567, 6.25, 6.197], [3.053, 7.601, 0.525], [5.055, 1.907, 3.098], [8.418, 6.681, 9.786]], "Ta": [[0.328, 6.288, 3.855], [3.335, 1.732, 3.711], [2.634, 9.479, 0.602], [7.918, 2.865, 5.204], [2.525, 3.001, 6.881], [4.75, 0.956, 10.669], [5.248, 6.983, 6.461], [9.128, 9.317, 6.44], [2.043, 1.488, 0.874], [6.03, 9.407, 8.554], [0.638, 9.238, 8.822], [5.853, 3.66, 8.249], [1.81, 6.399, 7.017]], "W": [[8.191, 6.376, 4.78], [9.823, 6.482, 8.632], [10.614, 0.146, 10.449], [6.087, 11.205, 5.348], [5.337, 8.601, 3.01]]}}, "run_times": ["melt and quench on the learned potential PET-MAD-S 1.6 (with VASP's single points, to correct its pressure), 6 runs (97 to 104 atoms): 4,935 to 12,919 s each on 4 vCPUs (AMD EPYC, Intel Xeon).", "r²SCAN+rVV10 relaxation in VASP, 6 runs (97 to 104 atoms): 824 to 3,313 s each on 16 vCPUs (AMD EPYC).", "r²SCAN response to a field in VASP, 4 runs (97 to 104 atoms): 3,307 to 8,334 s each on 16 vCPUs (AMD EPYC, Intel Xeon).", "r²SCAN+rVV10 force constants in VASP, 4 runs (97 to 104 atoms): 633 to 1,012 s each on 16 vCPUs (AMD EPYC, Intel Xeon).", "r²SCAN+rVV10 elastic constants in VASP, 6 runs (97 to 104 atoms): 956 to 3,112 s each on 16 vCPUs (AMD EPYC, Intel Xeon).", "HSE06 levels in VASP, 4 runs (97 to 104 atoms): 291 to 607 s each on 16 vCPUs (AMD EPYC, Intel Xeon).", "r²SCAN optical spectrum in VASP, 4 runs (97 to 104 atoms): 896 to 1,514 s each on 16 vCPUs (AMD EPYC).", "r²SCAN response to a field in VASP (again, by damped steps, as the Born charges had missed their sum rule), 2 runs (97 to 104 atoms): 7,542 to 10,112 s each on 16 vCPUs (AMD EPYC)."]}